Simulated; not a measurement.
{"formula": "LaSbTe", "space_group": "Pnma", "property": "refractive index and optical absorption", "method": {"name": "r²SCAN+rVV10 by independent particles, moved to HSE06's gap, without excitons, local fields, phonons or spin–orbit coupling", "program": "dft", "known_error": "In our tests on 54 crystals with direct gaps over 1.2 eV, it missed the refractive index measured below the gap by 3% on average, while Abbe numbers were about a quarter too high, and absorption near the edge was often only half the measured."}, "notes": ["If p, d or f levels of Sb and Te form a band edge, spin–orbit coupling mixes them, which can brighten a weak or forbidden transition, though not one that parity forbids. r²SCAN+rVV10 misplaces the f levels of La, so the transitions from or to them are unreliable.", "Coordinates of k are in the reciprocal axes of the conventional cell.", "The remaining notes are on the crystal's structure and ground state.", "Without spin–orbit coupling, a narrow gap in r²SCAN+rVV10 of a compound of Sb, Te, Hg or Tl can be too wide as well as too narrow."], "caution": "The crystal's structure or ground state is in some doubt; see the notes after the results.", "values": {"refractive_index_at_long_wavelengths": 3.96, "electronic_permittivity": 15.7, "refractive_index_at_589_nm": 4.4, "refractive_index_at_589_nm_by_polarisation": {"along a": 5.01, "along b": 4.37, "along c": 3.88}, "birefringence_at_long_wavelengths": 0.701, "birefringence_at_589_nm": 1.132, "abbe_number": null, "onset_of_direct_absorption_at_1_per_μm_eV": 0.87, "onset_above_band_gap_eV": 0.44, "onset_of_direct_absorption_at_10_per_μm_eV": 1.28, "direct_absorption_at_589_nm_per_μm": 28, "efficiency_of_an_ideal_solar_cell_0.5_μm_thick_by_direct_absorption_percent": 8.5}, "structure": {"cell": {"a": 8.095, "b": 4.362, "c": 10.679}, "sites": [["La", "4c", 0.2145, 0.25, 0.1569], ["Sb", "4c", 0.1039, 0.25, 0.4575], ["Te", "4c", 0.0891, 0.25, 0.8442]], "relaxed_in": "r²SCAN+rVV10", "starting_structure": "a calculated one from the Alexandria database"}, "ground_state": {"method": "r²SCAN+rVV10", "program": "dft", "energy_above_hull_meV_per_atom": 28, "magnetic_order": "none"}, "notes_on_the_results": {"notes": ["Every transition is moved up by 0.17 eV, which makes the least direct gap 0.82 eV, as in HSE06. The band gap in HSE06 is 0.43 eV, and without phonons nothing is absorbed between the two.", "The transition across r²SCAN+rVV10's least direct gap, at a point near k = (0.01, 0, 0.17), is weak: its Kane energy 2|p|²/m is 0.03 eV, as a mean over polarisations (0.08 along a, 0.00 along b and 0.00 along c). The first transition at that point whose mean Kane energy is 1 eV or more lies 1.44 eV higher.", "The polarisations' onsets lie close together: their spread, from where one reaches 1 per μm to where all do, is 0.01 eV.", "Up to 8 eV, the mean ε₂, smoothed by 0.1 eV, has a peak of 20 at 3.0 eV.", "Light of 589 nm lies above the direct gap, so the index there is the real part of a complex one, which we haven't tested and which can change fast with the wavelength. The mean index doesn't rise from 656 nm to 486, where it is 4.40 and 3.99, so it has no Abbe number.", "Sunlight (AM1.5G) offers 66.8 mA/cm² above the band gap of 0.43 eV, of which a film 500 nm thick on a mirror, with no reflection at its front, absorbs 51.9 by direct transitions. With only the radiative loss of a perfect absorber with that gap, a film's efficiency would be 8.5%.", "The onsets share the error of HSE06's gap. In our tests on 27 semiconductors to which it gave under 1 eV, HSE06 missed the measured gap by 0.2 eV on average.", "The remaining notes are on the crystal's structure and ground state.", "The crystal lies 28 meV per atom above another structure of this formula, one from the Materials Project in space group P4/nmm."]}, "run_times": {"this_property": ["HSE06 single point with band energies (12 atoms, 54 k-points, bands at 5 k-points): 42 s on 16 vCPUs (Intel Xeon).", "r²SCAN+rVV10 single point with independent-particle optics (12 atoms, 96 k-points, 48-point k-mesh for the optics, 198 bands, k·p interpolation between the k-points): 3.8 min on 4 vCPUs (Intel Xeon).", "r²SCAN+rVV10 single point with independent-particle optics (12 atoms, 96 k-points, 1 k-point for the optics, 68 empty bands): 76 s on 4 vCPUs (Intel Xeon).", "Together these used 31 vCPU-minutes."]}}